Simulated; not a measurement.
{"formula": "La2Pt2GeAs", "space_group": "P-6m2", "property": "orbital make-up of the electronic states", "method": {"name": "r²SCAN, with Löwdin's projections of the states", "program": "our DFT code", "known_error": "In our tests on 61 crystals, our DFT code and VASP agreed within 0.05 eV on a centre and 1 point on a share nine times in ten, but another choice of orbitals often changes a share by 10 to 60% of itself, and typically moves a centre by 0.1 eV, or by 0.3 for an early metal's d and 0.7 for a metal's p."}, "notes": ["Our DFT code projects the states on free atoms' orbitals, made orthogonal by Löwdin's method, and our own script averages over energy, so counts and shares are approximate.", "A shell's centre is the mean energy of the middle 80% of its filled states, over all its element's atoms, and its marks are the means around their 10% and 90% points. Its count includes its share of the bonds, so a formally empty shell has one too.", "Energies are from the Fermi level, and states are counted down to −12 eV, or −17 for La 5d, Ge 4s, Ge 4p, As 4s and As 4p. A shell may have gaps between its marks, so its centre is a mean and needn't be a level. Weight in a distant band can pull a mark far out, and the centre too.", "Densities of states are of both spins, and are converged to about 5%, except beside narrow peaks and in dips. Those at the Fermi level are averaged over about 0.1 eV, so beside a steep edge they take in its tail.", "The rest of the states lies in shells that aren't named, such as most elements' outer s, or in no orbital, as between the atoms. Most metals' empty p shells aren't projected on, so their neighbours' counts and shares take in part of that weight.", "The d shell of La is wide enough to take in part of the neighbours' states, so its weight in the filled states and at the Fermi level can be too high.", "The f shell of La is empty in the free atom, so its count is mixed in from other states, and its weight in the filled states and at the Fermi level depends much on the projection.", "These states are calculated without spin–orbit coupling, which would split Pt 5d."], "structure": {"cell": {"a": 4.35, "c": 8.347}, "sites": [["La", "2g", 0, 0, 0.249], ["Pt", "1c", "1/3", "2/3", 0], ["Pt", "1f", "2/3", "1/3", 0.5], ["Ge", "1d", "1/3", "2/3", 0.5], ["As", "1e", "2/3", "1/3", 0]], "relaxed_in": "r²SCAN", "starting_structure": "a calculated one from the Open Quantum Materials Database"}, "values": {"filled_shells": {"La 5d": {"electrons_per_atom": 1.9, "centre_eV": -2.74, "lower_mark_eV": null, "upper_mark_eV": -0.4}, "La 4f": {"electrons_per_atom": 0.2, "centre_eV": -1.81, "lower_mark_eV": -4.7, "upper_mark_eV": -0.2}, "Pt 5d": {"electrons_per_atom": 9.0, "centre_eV": -3.37, "lower_mark_eV": -4.9, "upper_mark_eV": -1.7}, "Ge 4s": {"electrons_per_atom": 1.4, "centre_eV": -8.66, "lower_mark_eV": -9.4, "upper_mark_eV": -3.7}, "Ge 4p": {"electrons_per_atom": 3.0, "centre_eV": -2.53, "lower_mark_eV": -5.0, "upper_mark_eV": -0.3}, "As 4s": {"electrons_per_atom": 1.5, "centre_eV": -11.42, "lower_mark_eV": -11.8, "upper_mark_eV": -6.8}, "As 4p": {"electrons_per_atom": 3.7, "centre_eV": -3.37, "lower_mark_eV": -5.8, "upper_mark_eV": -0.7}}, "states_at_the_fermi_level_per_eV_per_atom": 0.48, "mean_states_per_eV_per_atom_in_ranges_from_the_fermi_level": {"−1.5 to 0 eV": 0.67, "−0.3 to 0 eV": 0.67, "0 to 0.3 eV": 0.3, "0 to 1.5 eV": 0.47}, "shares_at_the_fermi_level_percent": {"La 5d": 30, "Ge 4p": 29, "Pt 5d": 22, "As 4p": 7, "La 4f": 5, "Ge 4s": 1, "the rest": 6}, "states_at_the_fermi_level_per_eV_per_atom_of_its_element": {"La 5d": 0.44, "La 4f": 0.068, "Pt 5d": 0.32, "Ge 4s": 0.015, "Ge 4p": 0.84, "As 4s": 0.01, "As 4p": 0.22}}, "ground_state": {"method": "r²SCAN", "program": "our DFT code", "energy_above_hull_meV_per_atom": 15, "magnetic_order": "none"}, "notes_on_the_results": {"notes": ["Part of La 5d lies far down, among the s bands, which pull its lower mark down to −7.6 eV, so that isn't given as a value.", "Within 1.5 eV of the Fermi level the density of states, per eV and atom and averaged over about 0.1 eV, is highest (0.80) at −0.90 eV. Within 1.5 eV of the Fermi level it is lowest (0.19) at +0.30 eV."]}, "run_times": {"this_property": ["Our DFT code, r²SCAN single point with density of states (6 atoms, 500 k-points, 2,312-point k-mesh for the density of states): 53 s on 4 vCPUs (AMD EPYC)."]}}